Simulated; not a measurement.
{"formula": "BaSrMgP2", "space_group": "Cmc2_1", "property": "electric field gradients and quadrupole couplings", "method": {"name": "r²SCAN+rVV10", "program": "dft", "known_error": "In our tests on 74 crystals, 83 quadrupole couplings of various elements lay typically 10% from the measured ones, and within 25% four times in five, though small ones can be far off."}, "notes": ["The gradients are for atoms at rest. Vzz is the tensor's principal value of largest size. A coupling is the size of eQVzz/h, for the isotope's tabulated quadrupole moment Q (Stone, IAEA, INDC(NDS)-0833, 2021). A site's number counts its element's sites in the structure's order.", "The remaining notes are on the crystal's structure and ground state.", "The gap in r²SCAN+rVV10 is typically 20 to 30% too narrow, by our tests."], "structure": {"cell": {"a": 4.344, "b": 16.009, "c": 8.121}, "sites": [["Ba", "4a", 0, 0.054, 0], ["Sr", "4a", 0, 0.2009, 0.3403], ["Mg", "4a", 0, 0.4037, 0.1381], ["P", "4a", 0, 0.1785, 0.7039], ["P", "4a", 0, 0.4456, 0.8125]], "relaxed_in": "r²SCAN+rVV10", "starting_structure": "a calculated one, made by putting other elements into a structure from the Materials Project or the Crystallography Open Database and relaxing it with the learned potential PET-OMat"}, "values": {"sites": {"Ba": {"Vzz_1e21_V_per_m2": 12.0, "asymmetry": 0.57, "isotope": "137Ba", "quadrupole_coupling_size_MHz": 68.6, "highest_NQR_line_MHz": 36.1}, "Sr": {"Vzz_1e21_V_per_m2": 6.7, "asymmetry": 0.37, "isotope": "87Sr", "quadrupole_coupling_size_MHz": 49.4, "highest_NQR_line_MHz": 8.14}, "Mg": {"Vzz_1e21_V_per_m2": -0.88, "asymmetry": 0.69, "Vzz_axis": "along a", "isotope": "25Mg", "quadrupole_coupling_size_MHz": 4.26, "highest_NQR_line_MHz": 1.18}, "P1": {"Vzz_1e21_V_per_m2": -2.12, "asymmetry": 0.36}, "P2": {"Vzz_1e21_V_per_m2": 3.66, "asymmetry": 0.64}}}, "ground_state": {"method": "r²SCAN+rVV10", "program": "dft", "energy_above_hull_meV_per_atom": 49, "magnetic_order": "none"}, "notes_on_the_results": {"notes": ["The remaining notes are on the crystal's structure and ground state.", "The crystal lies 49 meV per atom above another structure of this formula, one from OQMD in space group Cmc2_1 too but with its atoms arranged differently."]}, "run_times": {"this_property": ["r²SCAN+rVV10 single point with electric field gradients (10 atoms, 160 k-points): 20 s on 4 vCPUs (AMD EPYC)."]}}